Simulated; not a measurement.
{"formula": "TeO2", "space_group": "P4_12_12", "property": "the electronic and static permittivities, Born charges and optical vibrations at Γ", "method": {"name": "the dielectric response, starting from the crystal as relaxed in revPBE+D3", "program": "our DFT code", "run_in": "revPBE+D3", "as_run": ["Our DFT code calculated the response to a field and the vibrations at Γ by perturbation theory in revPBE+D3, for the relaxed crystal."], "by_quantity": ["birefringence: revPBE+D3, of the electrons alone, at long wavelengths; in size", "refractive index: revPBE+D3, of the electrons alone, at long wavelengths"], "in_general": "Perturbation theory gives the electronic permittivity and, except in most magnets, the Born charges. Where it can't take the ground state's functional, another stands in. Harmonic vibrations give the ions' part. Against measurements, r²SCAN's electronic permittivity was typically 5% off (HSE06's 2%), at worst 31% high or 66% low, and the top frequency 3%. Across 120 crystals, r²SCAN's static permittivity was typically 4% off below 20, and 21% above. Our DFT code gives the electrons' response and force constants. A repeat uses VASP. Our own scripts take slopes where runs give only forces or Berry phases, impose symmetry and sum rules, find the modes, and apply Gonze and Lee's formulas."}, "notes": ["Our DFT code calculated the response to a field and the vibrations at Γ by perturbation theory in revPBE+D3, for the relaxed crystal."], "structure": {"cell": {"a": 4.838, "c": 7.546}, "sites": [["Te", "4a", 0.0201, 0.0201, 0], ["O", "8b", 0.139, 0.2519, 0.1921]], "relaxed_in": "revPBE+D3", "starting_structure": "a measured one from the Crystallography Open Database"}, "values": {"electronic_permittivity": 5.91, "static_permittivity": 26.0, "refractive_index": 2.432, "birefringence": 0.173, "lowest_optical_vibration_at_Γ_in_cm⁻¹": 60, "highest_vibration_at_Γ_without_the_longitudinal_shift_in_cm⁻¹": 722, "highest_vibration_at_Γ_with_the_longitudinal_shift_in_cm⁻¹": 749}, "notes_on_the_results": {"notes": ["Electronic permittivity ε∞, with the ions held: 5.63 in the plane of a and b and 6.48 along c, with a mean of 5.91. Well below the gap and above the vibrations, the mean gives a refractive index of 2.432, and the birefringence is 0.173, with the higher index for a field along c.", "Born charges in e, as means over directions: Te +5.14 (principal values +3.25, +5.25 and +6.90), O −2.57 (principal values −4.61, −1.98 and −1.12).", "Static permittivity, with the ions free and the cell held: 24.6 in the plane of a and b and 28.7 along c, with a mean of 26.0. Of the 20.1 that the ions add to the mean, 5.52 comes from the vibration at 170 cm⁻¹ (kinetic energy 60% Te and 40% O), 3.80 from that at 88 cm⁻¹ (79% Te and 21% O) and 3.32 from that at 283 cm⁻¹ (81% O and 19% Te). The polar vibrations' mean frequency, weighted by what each adds and taken over inverse squares, is 154 cm⁻¹.", "Optical vibrations at Γ, without the longitudinal shift, run from 60 to 722 cm⁻¹, and number 33. The lowest one's kinetic energy is 52% O and 48% Te, and the highest one's 95% O. With the field that a long polar wave brings, the highest frequency in any direction is 749 cm⁻¹."]}, "run_times": {"this_calculation": ["Our DFT code, revPBE+D3 DFPT Γ-point phonons, permittivity and Born charges with their ground state (12 atoms, 75 k-points, 144-point k-mesh for the field's response in a reduced basis): 34 s on 16 vCPUs (AMD EPYC)."]}}